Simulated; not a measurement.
{"formula": "RuRhPt2", "space_group": "I-4m2", "property": "relaxed structure and formation energy", "method": {"name": "r²SCAN", "program": "dft", "known_error": "On alloys and other crystals with few anions or none in our tests, it missed measured formation enthalpies by 0.05 eV per atom and volumes by 1.5% on average. Its competing phases and elements may have used any of our builds. Put on one zero, their energies agreed within 0.13 meV per atom in nine of ten, but about one magnetic run in fifty ended in another state."}, "notes": ["A learned potential took the relaxation's first steps, and DFT finished it. No distortion of lower symmetry was looked for, except any that an order of spins or orbitals brings, so the crystal may be unstable against one.", "The values with spin–orbit coupling rest on a further run, with no atom moved. All the others leave it out.", "The hull is built from a list of measured and predicted phases of these elements, in the same method. Most of those were relaxed by a learned potential and then loosely by DFT, which in a few left the potential's cell as it was.", "In our tests the cohesive energies of 22 transition metals missed by 0.4 eV per atom on average, and a compound carries its elements' errors in proportion.", "The states at the Fermi level are averaged over about 0.1 eV.", "A label such as Pt1 counts that element's sites, in the structure's order.", "The formation energy is relative to hcp Ru, fcc Rh and fcc Pt.", "Our list of phases has no other structure of this formula, so none was compared."], "structure": {"cell": {"a": 3.851, "c": 7.771}, "sites": [["Ru", "2a", 0, 0, 0], ["Rh", "2c", 0, 0.5, 0.25], ["Pt", "2b", 0, 0, 0.5], ["Pt", "2d", 0, 0.5, 0.75]], "relaxed_in": "r²SCAN", "before_relaxation": {"source": "a calculated one from the Alexandria database", "space_group": "I-4m2", "cell": {"a": 3.886, "c": 7.84}, "sites": [["Ru", "2a", 0, 0, 0], ["Rh", "2c", 0, 0.5, 0.25], ["Pt", "2b", 0, 0, 0.5], ["Pt", "2d", 0, 0.5, 0.75]]}}, "values": {"formation_energy_eV_per_atom": -0.011, "energy_above_hull_meV_per_atom": 26, "cohesive_energy_eV_per_atom": 5.79, "band_gap_eV": 0.0, "states_at_fermi_level_per_eV_per_atom": 1.05, "unenhanced_sommerfeld_coefficient_mJ_per_K2_per_mol_of_atoms": 2.47, "density_g_per_cm3": 17.12, "volume_Å3_per_atom": 14.41, "magnetic_order": "none", "formation_energy_with_spin_orbit_eV_per_atom": -0.012, "band_gap_with_spin_orbit_eV": 0.0, "states_at_fermi_level_with_spin_orbit_per_eV_per_atom": 1.07, "dimensions_of_bonding": 3, "is_polar": false, "nearest_neighbours_Å": {"Rh–Pt": 2.72, "Ru–Pt": 2.72}, "neighbours": {"Ru": "8 Pt (4 at 2.72 and 4 at 2.74 Å) and 4 Rh at 2.74 Å [cuboctahedron]", "Rh": "8 Pt (4 at 2.72 and 4 at 2.74 Å) and 4 Ru at 2.74 Å [cuboctahedron]", "Pt1": "4 Ru at 2.72 Å, 4 Rh at 2.74 Å and 4 Pt at 2.74 Å [cuboctahedron]", "Pt2": "4 Rh at 2.72 Å, 4 Ru at 2.74 Å and 4 Pt at 2.74 Å [cuboctahedron]"}, "shortest_distances_of_other_pairs_Å": {"Ru–Ru": 3.85, "Rh–Rh": 3.85}, "lowest_mixture_of_other_formulas": [{"formula": "Ru3Rh5Pt4", "space_group": "Pmm2", "share_of_atoms": 0.429, "formation_energy_eV_per_atom": -0.043, "structure_is_from": "our own calculations"}, {"formula": "RhPt3", "space_group": "I4/mmm", "share_of_atoms": 0.286, "formation_energy_eV_per_atom": -0.025, "structure_is_from": "the Materials Project"}, {"formula": "RuPt", "space_group": "P4/nmm", "share_of_atoms": 0.286, "formation_energy_eV_per_atom": -0.037, "structure_is_from": "Alexandria"}], "energy_above_that_mixture_meV_per_atom": 26}, "notes_on_the_results": {"notes": ["No lower state came from starting with parallel or opposed spins."]}, "run_times": {"relaxation_and_ground_state": ["The learned potential PET-MAD, first guess at the structure, which DFT may not use (4 atoms): 17 s on 4 vCPUs (Intel Xeon).", "r²SCAN single point, 15 runs: from 8 s (4 atoms, 600 k-points, light settings) to 40 s (8 atoms, 300 k-points, spin-polarised, light settings) on 4 vCPUs (Intel Xeon), summing to 4.2 min.", "r²SCAN relaxation (4 atoms, 800 k-points, 4 steps): 10 s on 4 vCPUs (Intel Xeon).", "r²SCAN relaxation (4 atoms, 3,456 k-points, 6 steps): 12 s on 16 vCPUs (Intel Xeon).", "r²SCAN single point with band energies (4 atoms, 800 k-points, bands at 301 k-points): 39 s on 4 vCPUs (Intel Xeon).", "r²SCAN single point with density of states (4 atoms, 15×15×15 k-mesh): 21 s on 4 vCPUs (Intel Xeon).", "r²SCAN+SOC single point with density of states (4 atoms, 15×15×15 k-mesh): 38 s on 16 vCPUs (Intel Xeon).", "Together these used 36 vCPU-minutes."]}}